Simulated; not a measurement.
{"formula": "CuTiVS4", "space_group": "Pmma", "property": "orbital make-up of the electronic states", "method": {"name": "r²SCAN, with Löwdin's projections of the states", "program": "our DFT code", "known_error": "In our tests on 61 crystals, our DFT code and VASP agreed within 0.05 eV on a centre and 1 point on a share nine times in ten, but another choice of orbitals often changes a share by 10 to 60% of itself, and typically moves a centre by 0.1 eV, or by 0.3 for an early metal's d and 0.7 for a metal's p."}, "notes": ["Our DFT code projects the states on free atoms' orbitals, made orthogonal by Löwdin's method, and our own script averages over energy, so counts and shares are approximate.", "A shell's centre is the mean energy of the middle 80% of its filled states, over all its element's atoms, and its marks are the means around their 10% and 90% points. Its count includes its share of the bonds, so a formally empty shell has one too.", "Energies are from the Fermi level, and states are counted down to −12 eV, or −17 for Ti 3d, V 3d and S 3p. A shell may have gaps between its marks, so its centre is a mean and needn't be a level. Weight in a distant band can pull a mark far out, and the centre too.", "Densities of states are of both spins, and are converged to about 5%, except beside narrow peaks and in dips. Those at the Fermi level are averaged over about 0.1 eV, so beside a steep edge they take in its tail.", "The rest of the states lies in shells that aren't named, such as most elements' outer s, or in no orbital, as between the atoms. Most metals' empty p shells aren't projected on, so their neighbours' counts and shares take in part of that weight.", "The remaining notes are on the crystal's structure and ground state.", "Without a U, r²SCAN can turn an insulating sulfide or selenide with moments into a metal, as r²SCAN did GaV₄S₈ in our tests, though most such metals had no gap in HSE06 either.", "r²SCAN can give a metal moments that are too large, or that the real one lacks, and can choose the wrong order."], "caution": "The crystal's structure or ground state is in some doubt; see the notes after the results.", "structure": {"cell": {"a": 7.035, "b": 6.998, "c": 9.958}, "sites": [["Cu", "2e", 0.25, 0, 0.369], ["Cu", "2f", 0.25, 0.5, 0.1254], ["Ti", "2a", 0, 0, 0], ["Ti", "2d", 0, 0.5, 0.5], ["V", "4k", 0.25, 0.2651, 0.7483], ["S", "4i", 0.0176, 0, 0.7557], ["S", "4j", 0.0065, 0.5, 0.7445], ["S", "4k", 0.25, 0.241, 0.9942], ["S", "4k", 0.25, 0.2598, 0.5032]], "relaxed_in": "r²SCAN", "starting_structure": "a calculated one from the Materials Project"}, "values": {"filled_shells": {"Cu 3d": {"electrons_per_atom": 9.6, "centre_eV": -2.48, "lower_mark_eV": -4.4, "upper_mark_eV": -1.2}, "Ti 3d": {"electrons_per_atom": 2.6, "centre_eV": -3.46, "lower_mark_eV": null, "upper_mark_eV": -1.0}, "V 3d": {"electrons_per_atom": 3.7, "centre_eV": -2.2, "lower_mark_eV": -5.9, "upper_mark_eV": -0.4}, "S 3p": {"electrons_per_atom": 4.7, "centre_eV": -3.83, "lower_mark_eV": -5.7, "upper_mark_eV": -1.5}}, "states_at_the_fermi_level_per_eV_per_atom": 0.26, "mean_states_per_eV_per_atom_in_ranges_from_the_fermi_level": {"−1.5 to 0 eV": 0.56, "−0.3 to 0 eV": 0.26, "0 to 0.3 eV": 0.35, "0 to 1.5 eV": 0.66}, "shares_at_the_fermi_level_percent": {"V 3d": 47, "S 3p": 28, "Ti 3d": 14, "Cu 3d": 8, "the rest": 4}, "states_at_the_fermi_level_per_eV_per_atom_of_its_element": {"Cu 3d": 0.14, "Ti 3d": 0.26, "V 3d": 0.85, "S 3p": 0.13}}, "ground_state": {"method": "r²SCAN", "program": "our DFT code", "energy_above_hull_meV_per_atom": 0, "magnetic_order": "ferromagnetic", "kind_of_order_is_decided_in_this_method": false}, "notes_on_the_results": {"notes": ["Part of Ti 3d lies far down, among the s bands, which pull its lower mark down to −8.3 eV, so that isn't given as a value.", "Within 1.5 eV of the Fermi level the density of states, per eV and atom and averaged over about 0.1 eV, is highest (1.10) at −1.40 eV. Within 1.5 eV of the Fermi level it is lowest (0.24) at −0.05 eV.", "The remaining notes are on the crystal's structure and ground state.", "The crystal's relaxation began in space group Imma with 14 atoms in the primitive cell, and didn't keep that symmetry.", "The magnetic order is undecided, since the lowest states are too close to rank with confidence."]}, "run_times": {"this_property": ["Our DFT code, r²SCAN single point with density of states (56 atoms, 60 k-points, 350-point k-mesh for the density of states, spin-polarised): 14 min on 16 vCPUs (AMD EPYC)."]}}